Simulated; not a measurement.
{"material": "amorphous SiO₂/largely crystalline HfO₂ with an oxide layer of 75% Ce and 25% Ta", "family": "dipole layers between amorphous silica and largely crystalline hafnia", "design": {"dopant": "Ce", "codopant": "Ta", "share": 25}, "added_cations_1e14_per_cm2": {"Ce": 5.44, "Ta": 1.81}, "method": "Learned potentials made this structure. NEP89 quenched the two films, and PET-MAD relaxed them, and then, with every mass set to 25 u, melted the middle of the stack at 5000 K, held it at 3200 K for 4.5 ps, cooled it to 1400 K in 9 ps and then to 100 K, and relaxed it. r²SCAN at 500 eV (PAW, Γ point, dipole correction) then relaxed it for up to 12 steps, towards 0.12 eV/Å. Atoms tagged 0 stayed where the potentials put them, and those tagged 2 moved as one body. The undoped stacks' and crystalline oxides' values were calculated beforehand in the DFT code, with the same PAW files. A threshold shift is the vacuum step of a blank, which is the same stack with a layer of HfO₂, less this stack's.", "check_against_measurements": "This method missed its check: for six elements, differences between mean shifts were 0.32 V off, where 0.25 was allowed and predicting no change gives 0.44. That supports a large change's direction, and not its size. The other quantities are unchecked. No measured shift was compared for Ce.", "limits": "There is no silicon channel, gate metal or fixed charge, and the layer was put at the interface by hand. The potentials have no explicit long-range electrostatics. PET-MAD's energies favour large dipoles more than r²SCAN's do, so it probably exaggerates differences between layers. The slab's free faces can set its gap. The melt's height is fixed by an assumed volume for each oxide, which the added thickness mostly repeats.", "note": "This is one small glass. Its step scatters from glass to glass by 0.6 to 1.2 V, depending on the layer, so only the mean of many is a prediction. A state's shares are as the DFT code divides it among the atoms, and another division would give other shares.", "zero_of_the_shifts": "The blank only adds HfO₂ to HfO₂, which should shift nothing, yet its vacuum step lies 0.26 ± 0.05 V from that of the stack with no layer, for an unknown cause. So the zero of these shifts is unsure by about that much, and those from the blank were mostly more negative than the measured ones.", "threshold_shift_of_all_cells_V": {"mean": -0.373, "standard_error": 0.055, "cells": 120, "mean_from_the_stack_with_no_layer": -0.098}, "r2SCAN": {"vacuum_step_hafnia_less_silica_eV": -0.606, "slab_gap_eV": 0.638, "highest_filled_state_shares": {"Si": 0.0, "O": 0.95, "Hf": 0.05, "Ce": 0.0, "Ta": 0.0}, "lowest_empty_state_shares": {"Si": 0.0, "O": 0.03, "Hf": 0.0, "Ce": 0.97, "Ta": 0.0}, "threshold_shift_V": -1.235, "largest_force_left_eV_per_angstrom": 0.083, "dopants": {"Ce": {"effective_coordination_number": 4.89, "oxygen_bond_angstrom": 2.229, "share_of_its_oxygens_on_Si": 0.5, "share_of_its_oxygens_on_Hf": 0.46}, "Ta": {"effective_coordination_number": 4.34, "oxygen_bond_angstrom": 1.891, "share_of_its_oxygens_on_Si": 0.0, "share_of_its_oxygens_on_Hf": 0.78}}, "Si_O_Si_bridges": 40, "oxygens_on_one_Si": 16, "O_O_bonds": 0}, "structure_from_the_learned_potentials": {"cell_angstrom": [10.5, 10.5, 30.0], "elements": "Si O O O O Si Si O O O Si O Si O O Si Si O Si Si O O O O O O O Si O O Si O O O O O O O Si O Si Si O O Si O Si O O O O Si O O O O Si O O O Si O O Si O O Si O O Si Si Si O O O O Hf O O Hf Hf O O O O O Hf O O O O O Hf O O O Hf O O O O O O Hf O O Hf Hf Hf O O O O O Hf O O Hf Hf Hf O O Hf O O Hf O O O O Hf Hf O O Hf O Hf O Hf Hf O Hf Hf O O Ce O O O O O Ce O O O O Ce O Ta Ce O Ce O Ce O O O O Ta", "tags": "1111101001001000110101010100110100111100100110101001001000011110010110111121112112111211121211222122111121221212211111122222212121221122221222221111111111111111111111111", "positions_angstrom": [[4.714, 8.275, 14.924], [8.505, 1.284, 10.905], [8.567, 6.349, 19.451], [9.352, 4.303, 12.889], [9.975, 8.77, 14.546], [1.683, 9.349, 6.071], [9.07, 7.022, 9.722], [3.358, 4.165, 8.667], [4.925, 0.256, 5.828], [8.228, 8.286, 10.277], [9.61, 0.079, 6.255], [5.833, 0.377, 8.295], [4.458, 7.508, 17.71], [0.012, 7.313, 8.947], [5.95, 8.423, 5.499], [5.747, 9.278, 8.565], [7.739, 2.418, 10.062], [5.008, 4.317, 10.95], [7.364, 8.308, 6.343], [4.827, 2.704, 10.956], [2.105, 6.207, 7.914], [1.831, 2.068, 17.118], [8.967, 1.576, 6.077], [6.853, 5.443, 12.421], [4.511, 8.769, 7.62], [5.351, 8.808, 10.062], [7.072, 8.589, 7.926], [4.584, 9.181, 6.026], [8.051, 3.895, 10.587], [2.854, 8.588, 11.02], [1.116, 0.447, 8.376], [9.855, 7.626, 17.404], [8.209, 4.13, 6.767], [3.106, 8.949, 5.348], [6.404, 10.372, 12.239], [5.041, 6.998, 11.709], [6.175, 2.125, 10.309], [4.578, 2.243, 12.51], [8.014, 2.541, 6.999], [8.266, 6.064, 8.668], [7.796, 0.699, 12.224], [0.682, 6.831, 7.543], [0.907, 7.991, 6.464], [8.786, 9.938, 12.573], [3.074, 1.744, 13.056], [1.533, 2.036, 8.361], [8.338, 4.905, 11.805], [8.243, 2.182, 8.571], [1.795, 5.21, 10.54], [2.145, 10.183, 7.383], [6.48, 2.259, 6.592], [1.936, 9.903, 11.341], [10.131, 0.107, 7.813], [10.202, 5.732, 6.887], [6.599, 2.546, 15.805], [7.892, 6.78, 6.174], [8.597, 5.654, 7.118], [3.987, 2.076, 7.401], [8.492, 9.428, 5.936], [1.022, 6.776, 13.054], [5.161, 5.389, 12.168], [3.852, 6.595, 9.554], [9.118, 6.182, 11.149], [5.31, 1.259, 7.032], [0.48, 10.253, 5.377], [3.614, 2.102, 10.059], [3.064, 2.584, 8.599], [1.3, 10.415, 9.925], [2.877, 0.444, 12.11], [2.675, 5.5, 9.234], [4.155, 7.773, 10.562], [10.118, 10.022, 13.519], [7.47, 0.724, 17.996], [5.75, 0.905, 20.021], [2.029, 9.22, 22.838], [8.004, 2.399, 20.413], [1.042, 6.543, 17.808], [5.295, 6.364, 18.532], [9.028, 9.22, 22.837], [5.177, 6.744, 20.529], [3.798, 1.279, 19.426], [3.779, 8.894, 24.651], [3.754, 5.04, 21.019], [1.342, 6.414, 15.872], [4.909, 8.983, 18.209], [2.025, 1.248, 22.637], [1.428, 7.925, 14.71], [10.069, 0.902, 14.315], [1.605, 9.612, 15.88], [5.528, 3.969, 22.837], [8.243, 9.915, 20.378], [9.029, 3.972, 22.84], [6.161, 2.8, 20.974], [1.927, 2.823, 12.799], [3.778, 1.202, 24.591], [0.277, 6.454, 24.602], [3.78, 10.333, 23.12], [7.558, 4.042, 18.253], [7.279, 6.452, 24.596], [2.03, 3.972, 22.835], [0.282, 4.75, 20.929], [10.208, 2.681, 19.186], [3.57, 7.797, 20.589], [6.415, 2.358, 17.794], [0.281, 3.642, 24.65], [9.997, 10.2, 18.496], [5.528, 7.748, 24.227], [0.277, 10.335, 23.121], [8.881, 4.318, 19.816], [7.277, 3.643, 24.652], [0.479, 10.306, 20.962], [0.278, 8.896, 24.65], [9.026, 1.249, 22.64], [7.745, 8.594, 17.933], [2.889, 0.438, 16.473], [5.005, 7.269, 16.178], [3.359, 1.405, 14.613], [6.494, 9.694, 19.157], [9.545, 0.904, 20.083], [9.028, 7.749, 24.228], [9.03, 6.5, 22.643], [3.78, 6.452, 24.599], [5.528, 2.497, 24.226], [5.526, 1.248, 22.64], [0.278, 1.202, 24.593], [2.182, 9.151, 20.16], [7.276, 8.894, 24.651], [6.033, 8.209, 13.961], [5.526, 6.496, 22.643], [5.106, 3.139, 19.374], [9.028, 2.497, 24.226], [2.027, 7.75, 24.231], [2.564, 10.381, 18.56], [7.079, 4.701, 21.009], [0.279, 5.087, 23.128], [5.529, 9.219, 22.835], [3.779, 5.086, 23.126], [7.279, 1.201, 24.598], [9.243, 8.25, 19.379], [7.279, 5.084, 23.125], [2.027, 6.5, 22.646], [2.029, 2.497, 24.223], [7.28, 10.335, 23.124], [3.778, 3.643, 24.651], [3.343, 7.967, 14.166], [5.84, 0.919, 14.619], [0.712, 7.751, 19.616], [2.449, 2.548, 20.22], [10.078, 4.924, 17.917], [6.501, 8.13, 20.416], [3.95, 5.136, 13.162], [1.626, 4.944, 12.75], [0.262, 3.807, 15.485], [4.549, 9.794, 15.544], [4.586, 1.372, 17.454], [8.093, 5.116, 15.595], [9.127, 10.084, 16.538], [3.523, 10.483, 20.972], [2.088, 4.319, 20.401], [7.126, 8.214, 12.161], [9.393, 2.044, 16.703], [8.889, 3.106, 14.729], [1.989, 4.813, 18.641], [7.881, 6.125, 17.245], [2.858, 7.454, 17.885], [0.827, 9.578, 12.494], [7.457, 10.332, 15.292], [7.56, 1.894, 13.282], [0.304, 3.128, 17.28]]}, "structure_after_r2SCAN": {"cell_angstrom": [10.5, 10.5, 30.0], "elements": "Si O O O O Si Si O O O Si O Si O O Si Si O Si Si O O O O O O O Si O O Si O O O O O O O Si O Si Si O O Si O Si O O O O Si O O O O Si O O O Si O O Si O O Si O O Si Si Si O O O O Hf O O Hf Hf O O O O O Hf O O O O O Hf O O O Hf O O O O O O Hf O O Hf Hf Hf O O O O O Hf O O Hf Hf Hf O O Hf O O Hf O O O O Hf Hf O O Hf O Hf O Hf Hf O Hf Hf O O Ce O O O O O Ce O O O O Ce O Ta Ce O Ce O Ce O O O O Ta", "tags": "1111101001001000110101010100110100111100100110101001001000011110010110111121112112111211121211222122111121221212211111122222212121221122221222221111111111111111111111111", "positions_angstrom": [[5.044, 8.152, 14.942], [8.622, 1.17, 10.886], [9.554, 6.111, 19.442], [9.544, 4.266, 12.867], [10.362, 8.718, 14.615], [1.683, 9.349, 6.071], [9.09, 7.01, 9.709], [3.358, 4.165, 8.667], [4.925, 0.256, 5.828], [8.305, 8.322, 10.237], [9.61, 0.079, 6.255], [5.833, 0.377, 8.295], [5.219, 7.425, 17.784], [0.012, 7.313, 8.947], [5.95, 8.423, 5.499], [5.747, 9.278, 8.565], [7.843, 2.343, 10.092], [5.114, 4.286, 10.907], [7.364, 8.308, 6.343], [4.926, 2.668, 10.912], [2.105, 6.207, 7.914], [2.554, 2.017, 17.057], [8.967, 1.576, 6.077], [6.99, 5.34, 12.441], [4.511, 8.769, 7.62], [5.432, 8.761, 10.061], [7.072, 8.589, 7.926], [4.584, 9.181, 6.026], [8.217, 3.806, 10.623], [2.964, 8.52, 10.957], [1.116, 0.447, 8.376], [10.676, 7.437, 17.482], [8.209, 4.13, 6.767], [3.106, 8.949, 5.348], [6.608, 10.264, 12.256], [5.18, 6.917, 11.668], [6.279, 2.072, 10.305], [4.766, 2.182, 12.45], [8.014, 2.541, 6.999], [8.266, 6.064, 8.668], [8.004, 0.591, 12.256], [0.682, 6.831, 7.543], [0.907, 7.991, 6.464], [8.959, 9.803, 12.643], [3.356, 1.6, 13.084], [1.533, 2.036, 8.361], [8.478, 4.84, 11.824], [8.243, 2.182, 8.571], [1.86, 5.23, 10.583], [2.145, 10.183, 7.383], [6.48, 2.259, 6.592], [2.079, 9.849, 11.288], [10.131, 0.107, 7.813], [10.202, 5.732, 6.887], [7.348, 2.556, 15.845], [7.892, 6.78, 6.174], [8.597, 5.654, 7.118], [3.987, 2.076, 7.401], [8.492, 9.428, 5.936], [1.228, 6.587, 13.359], [5.324, 5.312, 12.155], [3.927, 6.536, 9.514], [9.104, 6.202, 11.156], [5.31, 1.259, 7.032], [0.48, 10.253, 5.377], [3.681, 2.096, 10.036], [3.064, 2.584, 8.599], [1.396, 10.408, 9.908], [3.033, 0.34, 12.11], [2.675, 5.5, 9.234], [4.261, 7.69, 10.534], [10.37, 9.885, 13.482], [8.238, 0.524, 18.01], [6.628, 0.812, 19.938], [3.12, 8.968, 22.778], [8.929, 2.235, 20.51], [1.889, 6.41, 17.979], [6.164, 6.258, 18.435], [10.119, 8.968, 22.776], [6.303, 6.447, 20.485], [4.671, 1.079, 19.322], [4.871, 8.642, 24.59], [4.904, 4.756, 20.987], [2.249, 6.403, 16.06], [5.807, 8.871, 18.233], [3.116, 0.995, 22.576], [1.827, 7.819, 14.847], [10.451, 0.831, 14.146], [1.964, 9.566, 15.985], [6.62, 3.716, 22.776], [9.055, 9.856, 20.536], [10.12, 3.72, 22.78], [7.068, 2.632, 20.934], [2.184, 2.689, 12.926], [4.869, 0.949, 24.531], [1.368, 6.201, 24.541], [4.871, 10.081, 23.06], [8.551, 3.832, 18.256], [8.37, 6.2, 24.536], [3.121, 3.72, 22.775], [1.317, 4.507, 20.879], [11.029, 2.433, 19.116], [4.734, 7.55, 20.632], [7.279, 2.237, 17.811], [1.372, 3.39, 24.59], [10.731, 9.995, 18.59], [6.619, 7.495, 24.166], [1.369, 10.083, 23.061], [9.854, 4.103, 19.858], [8.368, 3.39, 24.592], [1.485, 10.088, 20.923], [1.369, 8.643, 24.59], [10.117, 0.996, 22.58], [8.597, 8.463, 17.971], [3.405, 0.26, 16.492], [5.29, 7.136, 16.181], [3.786, 1.205, 14.592], [7.37, 9.535, 19.246], [10.504, 0.731, 20.212], [10.119, 7.496, 24.167], [10.121, 6.247, 22.582], [4.871, 6.2, 24.538], [6.619, 2.244, 24.166], [6.617, 0.995, 22.58], [1.369, 0.95, 24.533], [3.241, 8.807, 20.07], [8.368, 8.641, 24.591], [6.355, 8.021, 13.975], [6.617, 6.243, 22.583], [6.031, 3.011, 19.286], [10.12, 2.244, 24.166], [3.119, 7.497, 24.17], [3.368, 10.242, 18.502], [8.021, 4.561, 20.93], [1.37, 4.835, 23.067], [6.621, 8.966, 22.774], [4.87, 4.833, 23.065], [8.37, 0.948, 24.537], [10.052, 8.094, 19.507], [8.37, 4.832, 23.064], [3.118, 6.247, 22.585], [3.12, 2.244, 24.162], [8.371, 10.082, 23.063], [4.869, 3.39, 24.59], [3.668, 7.998, 14.132], [6.3, 0.873, 14.879], [1.527, 7.592, 19.738], [3.37, 2.385, 20.076], [11.076, 4.717, 17.942], [7.692, 7.811, 20.306], [4.159, 5.062, 13.194], [1.878, 4.802, 12.822], [0.837, 3.657, 15.386], [4.983, 9.641, 15.618], [5.396, 1.249, 17.3], [8.859, 5.006, 15.62], [9.775, 9.95, 16.638], [4.525, 10.217, 20.826], [3.155, 4.165, 20.395], [7.238, 8.158, 12.096], [10.048, 1.836, 16.652], [9.404, 2.921, 14.682], [3.093, 4.863, 18.729], [8.777, 5.962, 17.313], [3.645, 7.535, 18.243], [0.966, 9.416, 12.378], [7.904, 10.281, 15.379], [7.851, 1.787, 13.314], [0.968, 2.947, 17.174]]}, "run_times": ["melt and quench of 2 cells with the learned potential PET-MAD, 64 runs (169 atoms): 2,068 to 5,326 s each on 4 vCPUs (AMD EPYC, Intel Xeon).", "r²SCAN relaxation, 127 runs (169 atoms): 461 to 5,617 s each on 16 vCPUs (AMD EPYC, Intel Xeon).", "HSE06 single point, 4 runs (169 atoms): 771 to 1,297 s each on 16 vCPUs (AMD EPYC, Intel Xeon)."]}